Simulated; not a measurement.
{"formula": "HfCo2", "space_group": "Fd-3m", "property": "electron–phonon coupling and superconductivity", "method": {"name": "An attempt at harmonic phonons and their coupling to the electrons by linear response in r²SCAN, without spin–orbit coupling, and then at the isotropic Eliashberg equations, with an assumed μ* of 0.13, the conventional value (arXiv:cond-mat/9604124), which we take at the phonons' root mean square energy", "program": "dft", "known_error": "In our tests on 39 superconductors it gave 0.3 to 5.5 times the measured transition temperature, and typically 1.3 times, on 20 its λ was typically 1.5 times the value inferred from experiment, and a few metals that hardly superconduct, or don't, got transitions of up to 12 K."}, "notes": ["Spin fluctuations are left out, and if they are strong here they would lower the transition, or remove it.", "The remaining notes are on the crystal's structure and ground state.", "r²SCAN puts the magnetic metals Cr, Fe and Co too low in energy beside many of their compounds, so one that has been made can seem unstable, most of all where that element is among its competing phases.", "r²SCAN can give a metal moments that are too large, or that the real one lacks, and can choose the wrong order."], "caution": "Some of these results are doubtful; see the notes after them.", "structure": {"origin_choice": 2, "cell": {"a": 6.89}, "sites": [["Hf", "8a", 0.125, 0.125, 0.125], ["Co", "16d", 0.5, 0.5, 0.5]], "relaxed_in": "r²SCAN", "starting_structure": "a measured one from the Crystallography Open Database"}, "values": {"electron_phonon_coupling_lambda": null, "superconducting_temperature_K": null}, "ground_state": {"method": "r²SCAN", "program": "dft", "energy_above_hull_meV_per_atom": 22, "magnetic_order": "ferromagnetic"}, "notes_on_the_results": {"notes": ["No value is given. The ground state has moments, which a run in PBEsol didn't keep, and this calculation is of the crystal without them.", "The run for the linear response has 3.4 times as many states at the Fermi level as the ground state's, so its coupling could be that of another state. Relaxed again, its volume is 3.9% smaller. The run's numbers follow all the same. They may be far off.", "The DFT code relaxed the crystal again in r²SCAN, where its volume is 3.9% smaller. Linear response gave its harmonic phonons and their coupling to the electrons, on a mesh that stands for a supercell 12 Å wide. The electrons' smearing of 0.4 eV, with which the phonons were calculated, can hide a weak charge-density wave. For the sums over the Fermi surface, the phonons and their coupling were interpolated onto a much denser mesh.", "Coupling: λ = 0.58, with 1.46 states per eV per atom at r²SCAN's Fermi level. The density of states is averaged over much less than 0.1 eV, and a mean over that range differs from it. The phonons that couple have a logarithmic mean of 17.5 meV and a root mean square of 21.2 meV, so λ⟨ω²⟩ = 261 meV². That product goes inversely as the mass of the atoms that move, so it weighs light atoms most, and compares the strength of scattering only between crystals of like masses. The highest phonon is 39.8 meV.", "Phonons under 18.4 meV give half of λ. By wavevector, the 47% of the zone that couples most strongly gives half. The three lowest of the 18 branches give 22%. By the atoms that move, Hf gives 0.21 and Co gives 0.37.", "Transition: the isotropic Eliashberg equations give 2.5 K with an assumed repulsion of μ* = 0.13 at the phonons' root mean square energy, 3.9 K with 0.10 and 1.5 K with 0.16. McMillan's formula gives 2.9 K, and Allen and Dynes's 3.0 K.", "The anisotropic equations, which let the gap vary over the Fermi surface as it can in a clean crystal, and follow the density of states away from the Fermi level, give 2.9 K. At a quarter of that temperature, the middle 90% of the states at the Fermi level have gaps of 0.31 to 0.56 meV, a spread of 58% of their mean.", "The coupling makes the electrons 1 + λ = 1.58 times as heavy, and with that their heat capacity over the temperature is γ = 16.31 mJ/(mol K²) per formula unit. The bands alone give a plasma energy of E = 3.8 eV and a Fermi speed of v = 0.22 × 10⁶ m/s, in the mean over directions. Without defects, the London penetration depth is then ħc√(1 + λ)/E = 65 nm. Mitrović's fit gives a superconducting gap of Δ = 0.39 meV for the isotropic transition, and so a coherence length of ħv/(πΔ(1 + λ)) = 76.1 nm.", "With an eighth of the points on the mesh for the Fermi surface, λ comes out within 1%, and the transition within 0.1 K. The full mesh's density of states is within 3% of the converged one. The phonons' own mesh wasn't refined. At q = (0.5, 0.5, 0.5) in the reciprocal axes of the cell that is given, where a distortion would double the primitive cell, the phonons are merely interpolated, so an instability there could be missed.", "The remaining notes are on the crystal's structure and ground state.", "Learned potentials relaxed some other structures of this formula and put them higher, and DFT didn't calculate them, so one may still be lower."]}, "run_times": {"this_property": ["r²SCAN single point, 2 runs (6 atoms): 5 s (5×5×5 k-mesh) and 8 s (10×10×10 k-mesh) on 4 vCPUs (AMD EPYC).", "r²SCAN relaxation (6 atoms, 8×8×8 k-mesh, 5 steps): 12 s on 4 vCPUs (AMD EPYC).", "r²SCAN DFPT electron–phonon coupling with its ground state, Boltzmann resistivity and Eliashberg equations (6 atoms, 432 k-points, 16-point q-mesh, 16,000-point fine k- and q-mesh): 16 min on 16 vCPUs (AMD EPYC).", "Together these used 4.2 vCPU-hours."]}}